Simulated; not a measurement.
{"formula": "Sr3(PO4)2", "space_group": "Cmce", "property": "relaxed structure and formation energy", "method": {"name": "r²SCAN", "program": "dft", "known_error": "On oxides and halides in our tests, it missed measured formation enthalpies by 0.07 eV per atom and volumes by 1% on average. Its competing phases and elements may have used any of our builds. Put on one zero, their energies agreed within 0.13 meV per atom in nine of ten, but about one magnetic run in fifty ended in another state."}, "notes": ["A learned potential took the relaxation's first steps, and DFT finished it. No distortion of lower symmetry was looked for, except any that an order of spins or orbitals brings, so the crystal may be unstable against one.", "The hull is built from a list of measured and predicted phases of these elements, in the same method. Most of those were relaxed by a learned potential and then loosely by DFT, which in a few left the potential's cell as it was.", "A label such as Sr1 counts that element's sites, in the structure's order.", "The formation energy is relative to fcc Sr (ferromagnetic in r²SCAN, unlike the real metal; the moments lower that metal by about 8 meV per Sr atom), black P (measured enthalpies usually start from red P or else from white P, which lies higher) and O₂ molecules.", "The gap in r²SCAN is typically 20 to 30% too narrow, by our tests."], "values": {"formation_energy_eV_per_atom": -3.107, "energy_above_hull_meV_per_atom": 55, "cohesive_energy_eV_per_atom": 5.79, "band_gap_eV": 5.35, "gap_is_direct": true, "least_direct_gap_eV": 5.35, "density_g_per_cm3": 3.89, "volume_Å3_per_atom": 14.87, "magnetic_order": "none", "dimensions_of_bonding": 3, "is_polar": false, "nearest_neighbours_Å": {"P–O": 1.53, "Sr–O": 2.43}, "neighbours": {"Sr1": "8 O at 2.64 to 2.91 Å", "Sr2": "7 O (6 at 2.43 to 2.58 and 1 at 2.89 Å) [1 more O at 3.22 Å]", "P1 and P2": "4 O at 1.53 to 1.56 Å", "O1 and O2": "1 P at 1.53 to 1.56 Å and 2 Sr at 2.49 to 2.64 Å", "O3": "1 P at 1.56 Å and 3 Sr (1 at 2.46, 1 at 2.58 and 1 at 2.91 Å)", "O4 and O5": "1 P at 1.54 to 1.55 Å and 3 Sr at 2.43 to 2.89 Å"}, "shortest_distances_of_other_pairs_Å": {"Sr–P": 3.1, "Sr–Sr": 3.57}, "lowest_mixture_of_other_formulas": [{"formula": "Sr10O(PO4)6", "space_group": "P3", "share_of_atoms": 0.788, "formation_energy_eV_per_atom": -3.138, "structure_is_from": "the Materials Project"}, {"formula": "Sr2P2O7", "space_group": "Pnma", "share_of_atoms": 0.211, "formation_energy_eV_per_atom": -3.023, "structure_is_from": "the Materials Project"}], "energy_above_that_mixture_meV_per_atom": 7}, "measured": ["Measured on Sr3(PO4)2 (trigonal, R-3m): density 4.53 g/cm³.", "Measured on Sr3(PO4)2 (R-3m): formation enthalpy -985.4 kcal/mol, or -3.287 eV/atom (298 K).", "Measured on Sr3(PO4)2 (R-3m): formation enthalpy -3.292 eV/atom (298 K).", "Measured on Sr3(PO4)2 (R-3m): formation enthalpy -980 kcal/mol (298 K).", "Measured on Sr3P2O8 (R-3m): volume 12.76 Å³/atom (diffraction).", "Measured on Sr3P2O8 (R-3m): volume 12.69 Å³/atom (diffraction)."], "structure": {"cell": {"a": 16.487, "b": 11.308, "c": 8.294}, "sites": [["Sr", "8d", 0.1083, 0, 0], ["Sr", "16g", 0.1372, 0.168, 0.4524], ["P", "8e", 0.25, 0.4219, 0.25], ["P", "8f", 0, 0.2083, 0.7017], ["O", "8f", 0, 0.122, 0.5597], ["O", "8f", 0, 0.1396, 0.8644], ["O", "16g", 0.077, 0.2125, 0.1885], ["O", "16g", 0.1748, 0.0036, 0.7082], ["O", "16g", 0.2259, 0.1518, 0.8994]], "relaxed_in": "r²SCAN", "before_relaxation": {"source": "a calculated one from the Open Quantum Materials Database", "space_group": "Cmce", "cell": {"a": 16.332, "b": 11.19, "c": 8.2}, "sites": [["Sr", "8d", 0.1075, 0, 0], ["Sr", "16g", 0.1374, 0.168, 0.45], ["P", "8e", 0.25, 0.421, 0.25], ["P", "8f", 0, 0.2103, 0.6978], ["O", "8f", 0, 0.1208, 0.5551], ["O", "8f", 0, 0.1412, 0.8635], ["O", "16g", 0.0779, 0.2088, 0.183], ["O", "16g", 0.1733, 0.0044, 0.7084], ["O", "16g", 0.2256, 0.153, 0.9025]]}}, "notes_on_the_results": {"notes": ["Through its 8 O, Sr1 shares edges with 5 Sr and 2 P, and corners with 4 Sr and 4 P. Through its 7 O, Sr2 shares edges with 4 Sr and 2 P, and corners with 5 Sr and 3 P. Through its 4 O, P1 shares edges with 4 Sr, and corners with 4 Sr. Through its 4 O, P2 shares edges with 2 Sr, and corners with 6 Sr.", "The crystal lies 55 meV per atom above another structure of this formula, a measured one (COD 1529463) in space group R-3m. That structure has a formation energy of −3.162 eV per atom and 12.8 Å³ per atom, and is listed with 13 atoms in its primitive cell. On its own mesh of k-points, that structure's gap is 6.5 eV in r²SCAN.", "No moments survive from a start with parallel spins.", "The band gap is direct, at Γ."]}, "run_times": {"relaxation_and_ground_state": ["The learned potential PET-MAD, first guess at the structure, which DFT may not use (52 atoms): 27 s on 4 vCPUs (AMD EPYC).", "r²SCAN single point, 2 runs (52 atoms): 40 s (16 k-points, spin-polarised) and 57 s (75 k-points) on 16 vCPUs (Intel Xeon).", "r²SCAN relaxation (52 atoms, 16 k-points, 5 steps): 43 s on 16 vCPUs (Intel Xeon).", "r²SCAN single point with band energies, 2 runs (52 atoms, 16 k-points): 32 s (bands at 4 k-points) and 64 s (bands at 39 k-points) on 16 vCPUs (Intel Xeon).", "Together these used 65 vCPU-minutes."]}}